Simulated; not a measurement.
{"formula": "K2BO3", "space_group": "P6_3/mmc", "property": "band gap", "method": {"name": "HSE06, without phonons or spin–orbit coupling", "program": "dft", "known_error": "We have no test on such magnets, and in our tests on 44 magnetic insulators of 3d metals HSE06 missed the measured gap by 0.7 eV on average."}, "notes": ["Whether the gap is direct is judged in the zone of the magnetic cell, which is twice as large as the crystal's primitive cell and folds its bands.", "The remaining notes are on the crystal's structure and ground state.", "r²SCAN can choose the wrong magnetic order, or give one to a crystal that really has none."], "values": {"band_gap_eV": 2.04, "gap_type": "indirect", "least_direct_gap_eV": 2.13, "sizes_of_the_largest_moments_within_atomic_spheres_μB": {"O": 0.23}}, "structure": {"cell": {"a": 5.904, "c": 6.846}, "sites": [["K", "2a", 0, 0, 0], ["K", "2c", "1/3", "2/3", 0.25], ["B", "2d", "1/3", "2/3", 0.75], ["O", "6h", 0.7994, 0.5988, 0.25]], "relaxed_in": "r²SCAN", "starting_structure": "a calculated one from the Alexandria database"}, "ground_state": {"method": "r²SCAN", "program": "dft", "energy_above_hull_meV_per_atom": 68, "band_gap_eV": 1.17, "magnetic_order": "antiferromagnetic"}, "run_times": {"this_property": ["HSE06 single point with band energies (24 atoms, 18 k-points, bands at 6 k-points, spin-polarised): 30 s on 16 vCPUs (AMD EPYC)."]}}